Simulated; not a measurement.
{"formula": "VNi6Zn5", "space_group": "Cmmm", "property": "orbital make-up of the electronic states", "method": {"name": "r²SCAN, with Löwdin's projections of the states", "program": "our DFT code", "known_error": "In our tests on 61 crystals, our DFT code and VASP agreed within 0.05 eV on a centre and 1 point on a share nine times in ten, but another choice of orbitals often changes a share by 10 to 60% of itself, and typically moves a centre by 0.1 eV, or by 0.3 for an early metal's d and 0.7 for a metal's p."}, "notes": ["Our DFT code projects the states on free atoms' orbitals, made orthogonal by Löwdin's method, and our own script averages over energy, so counts and shares are approximate.", "A shell's centre is the mean energy of the middle 80% of its filled states, over all its element's atoms, and its marks are the means around their 10% and 90% points. Its count includes its share of the bonds, so a formally empty shell has one too.", "In our tests against measurement (in arXiv:1505.05245 and arXiv:2007.11150), r²SCAN put the d states of Zn and Cd 1.6 to 3.2 eV too high.", "Energies are from the Fermi level, and states are counted down to −12 eV, or −17 for V 3d and Zn 3d. A shell may have gaps between its marks, so its centre is a mean and needn't be a level. Weight in a distant band can pull a mark far out, and the centre too.", "Densities of states are of both spins, and are converged to about 5%, except beside narrow peaks and in dips. Those at the Fermi level are averaged over about 0.1 eV, so beside a steep edge they take in its tail.", "The rest of the states lies in shells that aren't named, such as most elements' outer s, or in no orbital, as between the atoms. Most metals' empty p shells aren't projected on, so their neighbours' counts and shares take in part of that weight."], "structure": {"cell": {"a": 4.122, "b": 12.366, "c": 5.477}, "sites": [["V", "2a", 0, 0, 0], ["Ni", "4l", 0, 0.5, 0.2438], ["Ni", "8n", 0, 0.1628, 0.2497], ["Zn", "2d", 0, 0, 0.5], ["Zn", "4i", 0, 0.3319, 0], ["Zn", "4j", 0, 0.3332, 0.5]], "relaxed_in": "r²SCAN", "starting_structure": "a calculated one from the Alexandria database"}, "values": {"filled_shells": {"V 3d": {"electrons_per_atom": 4.0, "centre_eV": -2.47, "lower_mark_eV": -4.7, "upper_mark_eV": -0.3}, "Ni 3d": {"electrons_per_atom": 9.0, "centre_eV": -2.05, "lower_mark_eV": -3.6, "upper_mark_eV": -1.0}, "Zn 3d": {"electrons_per_atom": 10.0, "centre_eV": -7.45, "lower_mark_eV": -7.9, "upper_mark_eV": -6.8}}, "states_at_the_fermi_level_per_eV_per_atom": 0.57, "mean_states_per_eV_per_atom_in_ranges_from_the_fermi_level": {"−1.5 to 0 eV": 1.03, "−0.3 to 0 eV": 0.68, "0 to 0.3 eV": 0.68, "0 to 1.5 eV": 0.58}, "shares_at_the_fermi_level_percent": {"Ni 3d": 53, "V 3d": 22, "Zn 3d": 1, "the rest": 25}, "states_at_the_fermi_level_per_eV_per_atom_of_its_element": {"V 3d": 1.5, "Ni 3d": 0.61, "Zn 3d": 0.009}}, "ground_state": {"method": "r²SCAN", "program": "our DFT code", "energy_above_hull_meV_per_atom": 30, "magnetic_order": "none"}, "notes_on_the_results": {"notes": ["Within 1.5 eV of the Fermi level the density of states, per eV and atom and averaged over about 0.1 eV, is highest (2.53) at −1.35 eV. It stays above half of that from −2.88 to −1.12 eV, which reaches beyond those 1.5 eV. Within 1.5 eV of the Fermi level it is lowest (0.31) at −0.60 eV."]}, "run_times": {"this_property": ["Our DFT code, r²SCAN single point with density of states (12 atoms, 567 k-points, 3,468-point k-mesh for the density of states): 47 s on 16 vCPUs (AMD EPYC)."]}}